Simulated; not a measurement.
{"conductor": "Mo (bcc)", "boundary": "Σ3 (112)[1-10] symmetric tilt boundary (the coherent twin)", "disorientation_deg": 60.0, "guest": "Ag", "series": ["The resistance that guests add to the Σ3 (112)[1-10] symmetric tilt boundary of Mo (bcc)", "The resistance that Ag adds to conductors' grain boundaries"], "method": "Landauer transmission at zero bias between two semi-infinite perfect crystals, from plane-wave PAW DFT in our DFT code, in r²SCAN, PBEsol and LAK (the meta-GGA of Lebeda, Aschebrock and Kümmel), all on one structure. The junction's potential comes from a slab of 39 atoms, with about 15 Å or more of each crystal, k-points that span 38 Å or more, a Gaussian smearing of 0.1 eV and no search for lower electronic states. Each crystal's potential comes from a bulk run of its own. The plane waves fade out smoothly around 450 eV in r²SCAN, 330 eV in PBEsol and 570 eV in LAK. The conductance per area, G, is averaged over the electrons' energies at 300 K, with the atoms at rest, and is summed over 2,332 inequivalent k-points in r²SCAN, which the program refined. With G₁ and G₂ the perfect crystals' ballistic conductances, the specific resistance is 1/G − (1/G₁ + 1/G₂)/2, a formula that takes the arriving electrons' directions to be randomised. 1 fΩ m² is 10⁻¹⁵ Ω m². Those sizes and methods are of the cell with 8.22 guests per nm². The clean boundary has the same cutoffs, in its own repeat.", "structure_found_by": "The clean boundary is flat, ordered and at 0 K. 3,682 trials on interatomic potentials, ranked by the learned potential PET-MAD, proposed its forms. r²SCAN relaxed the best in a periodic bicrystal, whose boundaries are about 13 Å apart, and this is the lowest that ended soundly, or the simplest that ties with it. It was then set between two perfect crystals at r²SCAN's lattice, which were held at the offset of that bicrystal's grains, and r²SCAN relaxed the 19 Å between them again, in a slab with about 7 Å or more of each. At 1.37 guests per nm², a learned potential proposed the guest's sites, r²SCAN relaxed 3 of them, and the lowest sound one was taken. Each denser cell starts from that site in a smaller repeat, with no new search, so it needn't be the lowest form at its coverage, and whether it would form wasn't calculated. Every cell was relaxed as a bicrystal with guests at one of its two boundaries, whose grains could part and slide, and then between perfect crystals as the clean one was. The guests are an ordered array, and not a random one. The dilute guest had no moment over 0.1 μB, so no cell has spin.", "tests": "On 15 ordered grain boundaries in 11 conductors, 25 Å of each crystal in the slab changed the resistance by at most 0.5%. Relaxing a region about 10 Å thicker around each of those boundaries changed its resistance by at most 2%. As a second code, SIESTA with TBtrans repeated 200 of our smaller ordered boundaries in PBEsol, on the same structures and by the same formula. Of those, 95 had a guest, and 183 were drawn at random. It gave no result on 2 more. Our DFT code's whole resistance differed from SIESTA's by a median 1.3%, and by at most 20%. In seven null tests, in which the guest was the host's own atom in a shaken supercell, the resistance came within 1.5% of the clean boundary's, and our margin for a real change is twice that. Without the refined run, what the guests add in the main method moved by a median 0.2% of the clean boundary's resistance, and by at most 3%, in 51 cells of 19 cases. A null test at copper's coherent twin was then 3.6% off, so without that run the margin is 7% at a boundary that reflects under a tenth.", "lab_check": "We found no usable measurement of what a known amount of an impurity adds to a boundary's resistance. On elemental metals' clean boundaries this method missed its lab check, as in earlier studies, since real polycrystals resisted up to several times as much.", "the_dilute_site": {"about": "In r²SCAN, PBEsol and RPBE, on r²SCAN's structures, scaled to each method's lattice, at a fixed length and at 0 K. A negative energy favours the boundary over the guest's lowest site in the bulk. In 20 tests, twice the area moved such an energy by about 0.04 eV on average (3 to 6% of the mean size), and by 0.2 eV at most. The lab check above isn't of these energies.", "sort": "in place of Mo", "distance_from_the_boundary's_plane_A": 1.34, "segregation_energy_eV": {"r²SCAN": -0.39, "PBEsol": -0.37, "RPBE": -0.36}}, "by_coverage": [{"guests_per_nm2": 1.37, "guests'_spacing_along_their_rows_and_between_those_A": [8.9, 8.2], "doubts": ["Some of these results are doubtful; see the notes after them."], "results": {"r²SCAN": {"specific_resistance_fOhm_m2": 0.738, "conductance_per_fOhm_m2": 0.6363, "perfect_crystal's_ballistic_conductance_per_fOhm_m2": 1.2, "percent_of_channels_reflected": 47.0, "program's_estimate_of_the_k_sum's_error_in_the_conductance_percent": 0.9}, "PBEsol": {"specific_resistance_fOhm_m2": 0.713, "conductance_per_fOhm_m2": 0.6581, "perfect_crystal's_ballistic_conductance_per_fOhm_m2": 1.24, "percent_of_channels_reflected": 47.0, "program's_estimate_of_the_k_sum's_error_in_the_conductance_percent": 0.9}, "LAK": {"specific_resistance_fOhm_m2": 0.771, "conductance_per_fOhm_m2": 0.6104, "perfect_crystal's_ballistic_conductance_per_fOhm_m2": 1.15, "percent_of_channels_reflected": 47.0, "program's_estimate_of_the_k_sum's_error_in_the_conductance_percent": 0.9}}, "clean_boundary's_specific_resistance_fOhm_m2": {"r²SCAN": 0.66, "PBEsol": 0.648, "LAK": 0.676}, "added_resistance_fOhm_m2": {"r²SCAN": 0.078, "PBEsol": 0.065, "LAK": 0.094}, "added_as_percent_of_the_clean": {"r²SCAN": 12, "PBEsol": 10, "LAK": 14}, "agreement": "All 3 methods with a value have it raise the resistance, by 10% to 14%.", "in_r²SCAN": {"guest's_neighbours_within_1.25_times_its_shortest_bonds_A": {"Mo": [2.71, 2.76, 2.76, 2.79, 2.79, 2.81, 2.86, 2.86, 3.07, 3.07, 3.09, 3.12, 3.12]}, "widening_over_the_clean_boundary_A": 0.01, "grains'_slide_from_the_start_A": 0.13, "largest_change_in_a_distance_under_3.5_A_from_the_start_A": 0.05, "guest's_Bader_charge_e": -0.63}, "notes_on_the_results": {"doubts": ["In r²SCAN and PBEsol and LAK this cell or the clean one lacks the second, refined self-consistent run, so their difference is less sure.", "In the transmission's longer slab r²SCAN leaves a force of 0.12 eV/Å on a relaxed atom."]}}, {"guests_per_nm2": 2.74, "guests'_spacing_along_their_rows_and_between_those_A": [5.2, 7.0], "doubts": ["Some of these results are doubtful; see the notes after them."], "results": {"r²SCAN": {"specific_resistance_fOhm_m2": 0.811, "conductance_per_fOhm_m2": 0.6079, "perfect_crystal's_ballistic_conductance_per_fOhm_m2": 1.2, "percent_of_channels_reflected": 49.3, "program's_estimate_of_the_k_sum's_error_in_the_conductance_percent": 0.7}, "PBEsol": {"specific_resistance_fOhm_m2": 0.784, "conductance_per_fOhm_m2": 0.6284, "perfect_crystal's_ballistic_conductance_per_fOhm_m2": 1.24, "percent_of_channels_reflected": 49.3, "program's_estimate_of_the_k_sum's_error_in_the_conductance_percent": 0.8}, "LAK": {"specific_resistance_fOhm_m2": 0.849, "conductance_per_fOhm_m2": 0.5825, "perfect_crystal's_ballistic_conductance_per_fOhm_m2": 1.15, "percent_of_channels_reflected": 49.5, "program's_estimate_of_the_k_sum's_error_in_the_conductance_percent": 0.8}}, "clean_boundary's_specific_resistance_fOhm_m2": {"r²SCAN": 0.66, "PBEsol": 0.648, "LAK": 0.676}, "added_resistance_fOhm_m2": {"r²SCAN": 0.151, "PBEsol": 0.136, "LAK": 0.173}, "added_as_percent_of_the_clean": {"r²SCAN": 23, "PBEsol": 21, "LAK": 26}, "agreement": "All 3 methods with a value have it raise the resistance, by 21% to 26%.", "in_r²SCAN": {"guest's_neighbours_within_1.25_times_its_shortest_bonds_A": {"Mo": [2.71, 2.76, 2.77, 2.78, 2.79, 2.8, 2.87, 2.9, 3.02, 3.03, 3.07, 3.11, 3.13]}, "widening_over_the_clean_boundary_A": 0.01, "grains'_slide_from_the_start_A": 0.21, "largest_change_in_a_distance_under_3.5_A_from_the_start_A": 0.26, "guest's_Bader_charge_e": -0.6}, "notes_on_the_results": {"doubts": ["In r²SCAN and PBEsol and LAK this cell or the clean one lacks the second, refined self-consistent run, so their difference is less sure.", "In the transmission's longer slab r²SCAN leaves a force of 0.12 eV/Å on a relaxed atom."]}}, {"guests_per_nm2": 8.22, "guests'_spacing_along_their_rows_and_between_those_A": [2.7, 4.5], "doubts": ["Some of these results are doubtful; see the notes after them."], "results": {"r²SCAN": {"specific_resistance_fOhm_m2": 1.06, "conductance_per_fOhm_m2": 0.5279, "perfect_crystal's_ballistic_conductance_per_fOhm_m2": 1.2, "percent_of_channels_reflected": 55.9, "program's_estimate_of_the_k_sum's_error_in_the_conductance_percent": 0.6}, "PBEsol": {"specific_resistance_fOhm_m2": 1.03, "conductance_per_fOhm_m2": 0.5435, "perfect_crystal's_ballistic_conductance_per_fOhm_m2": 1.24, "percent_of_channels_reflected": 56.2, "program's_estimate_of_the_k_sum's_error_in_the_conductance_percent": 0.6}, "LAK": {"specific_resistance_fOhm_m2": 1.09, "conductance_per_fOhm_m2": 0.5109, "perfect_crystal's_ballistic_conductance_per_fOhm_m2": 1.15, "percent_of_channels_reflected": 55.6, "program's_estimate_of_the_k_sum's_error_in_the_conductance_percent": 0.7}}, "clean_boundary's_specific_resistance_fOhm_m2": {"r²SCAN": 0.66, "PBEsol": 0.648, "LAK": 0.676}, "added_resistance_fOhm_m2": {"r²SCAN": 0.399, "PBEsol": 0.386, "LAK": 0.413}, "added_as_percent_of_the_clean": {"r²SCAN": 60, "PBEsol": 59, "LAK": 61}, "agreement": "All 3 methods with a value have it raise the resistance, by 59% to 61%.", "in_r²SCAN": {"guest's_neighbours_within_1.25_times_its_shortest_bonds_A": {"Ag": [2.73, 2.73], "Mo": [2.76, 2.78, 2.9, 2.9, 2.95, 2.95, 3.02, 3.02, 3.08, 3.08, 3.38]}, "widening_over_the_clean_boundary_A": 0.15, "grains'_slide_from_the_start_A": 1.03, "largest_change_in_a_distance_under_3.5_A_from_the_start_A": 0.66, "guest's_Bader_charge_e": -0.46}, "notes_on_the_results": {"doubts": ["From its start at the searched site the grains slid by 1.0 Å, and neighbours' distances changed by up to 0.7 Å. So the boundary has changed its form, and the added resistance includes that.", "In r²SCAN and PBEsol and LAK this cell or the clean one lacks the second, refined self-consistent run, so their difference is less sure.", "In the transmission's longer slab r²SCAN leaves a force of 0.11 eV/Å on a relaxed atom."]}}], "the_boundary": {"about": "In r²SCAN, for the clean boundary in the periodic bicrystal. A bond joins atoms within 3.8 Å. An atom is disturbed if its neighbours lie, as a root mean square, over a tenth of the shortest bond from their places in either grain.", "lattice_constants_A": [3.151, 3.151, 3.151], "energy_J_m2": 0.627, "excess_volume_A3_per_A2": 0.07, "repeat's_area_A2": 12.2, "the_boundary's_plane_is": "a mirror", "disturbed_atoms_per_nm2": 24.7, "net_bonds_missing_per_nm2": 8.2, "shortest_distances_A": {"bicrystal": {"Mo–Mo": 2.69}, "bulk": {"Mo–Mo": 2.73}}}, "structure_at_8.22_guests_per_nm2": {"guest's_place_among_the_atoms_between_counted_from_0": 6, "repeat_in_the_plane_A": [[4.4559, 0.0, 0.0], [0.0, 2.7287, 0.0]], "lower_crystal": {"fills_the_heights_below_A": 3.244, "vectors_A": [[0.0, 2.7287, 0.0], [-4.4559, 0.0, 0.0], [2.2279, -0.9096, 1.2863]], "atoms_A": [["Mo", -0.004, 1.397, 6.46]]}, "atoms_between_A": [["Mo", -0.004, 0.491, 3.891], ["Mo", 2.224, 2.313, 5.17], ["Mo", -0.004, 1.385, 6.465], ["Mo", 2.224, 0.5, 7.733], ["Mo", -0.004, 2.288, 9.023], ["Mo", 2.224, 1.41, 10.282], ["Ag", -0.004, 0.13, 11.726], ["Mo", 2.224, 1.299, 13.164], ["Mo", -0.004, 2.169, 14.417], ["Mo", 2.224, 0.389, 15.705], ["Mo", -0.004, 1.274, 16.969], ["Mo", 2.224, 2.197, 18.27], ["Mo", -0.004, 0.364, 19.552], ["Mo", 2.224, 1.283, 20.842], ["Mo", -0.004, 2.2, 22.121]], "upper_crystal": {"fills_the_heights_above_A": 22.766, "vectors_A": [[0.0, -2.7287, 0.0], [4.4559, 0.0, 0.0], [-2.2279, 0.9096, 1.2863]], "atoms_A": [["Mo", -0.004, 0.371, 19.55]]}}, "run_times": ["r²SCAN relaxation between two leads, in our DFT code, 2 runs (25 atoms): 26 to 128 s each on 16 vCPUs (AMD EPYC, Intel Xeon Platinum 8488C).", "r²SCAN relaxation of a bicrystal and its third vector, in our DFT code (120 atoms): 134 s on 32 vCPUs (AMD EPYC).", "r²SCAN relaxation of a bicrystal and its third vector, in our DFT code (120 atoms): 13 s on one H200.", "r²SCAN relaxation between two leads, in our DFT code, 2 runs (75 to 150 atoms): 154 to 577 s each on 32 vCPUs (AMD EPYC 9755).", "r²SCAN transmission in our DFT code, 2 runs (117 to 234 atoms): 2,400 to 4,110 s each on 32 vCPUs (AMD EPYC, AMD EPYC 9755).", "PBEsol transmission in our DFT code, 2 runs (117 to 234 atoms): 3,564 to 4,008 s each on 32 vCPUs (AMD EPYC, Intel Xeon).", "LAK transmission in our DFT code, in which at least one calculation stopped for want of memory (234 atoms): 1,295 s on 32 vCPUs (AMD EPYC 9755).", "LAK transmission in our DFT code (234 atoms): 549 s on one H100.", "r²SCAN transmission in our DFT code, 2 runs (39 atoms): 215 to 1,876 s each on 16 vCPUs (AMD EPYC, Intel Xeon).", "PBEsol transmission in our DFT code, 2 runs (39 atoms): 170 to 611 s each on 16 vCPUs (AMD EPYC, Intel Xeon).", "LAK transmission in our DFT code, 2 runs (39 atoms): 343 to 1,819 s each on 16 vCPUs (AMD EPYC, AMD EPYC 9755).", "r²SCAN relaxation of a bicrystal and its third vector, in our DFT code, 4 runs (20 to 60 atoms): 15 to 170 s each on 16 vCPUs (AMD EPYC, AMD EPYC 9755, Intel Xeon 6975P-C).", "LAK transmission in our DFT code (117 atoms): 1,582 s on 32 vCPUs (AMD EPYC)."]}